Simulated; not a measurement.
{"property": "core-level binding energies and their shifts (XPS)", "surface": "bare α-Al₂O₃(0001)", "species": "SF4 (sulfur tetrafluoride), after a reaction on the surface. It is split into F3S (bonded to the surface's O) and F (bonded to the surface's Al). Within the adsorbate 1 S–F bond opened. Within the slab 2 Al–O bonds formed.", "structure_from": "r²SCAN+rVV10 in our DFT code relaxed it, after a search with a learned potential. That search was for the whole adsorbate and met this product on the way, so other products may lie lower, and the barrier to it wasn't calculated. In that functional it lies at -2.05 eV from the clean slab and the free adsorbate.", "series": ["Core levels of the products of the adsorption of fluorinating gases on bare α-Al₂O₃(0001), changing the gas", "Core levels of the products of the adsorption of the compounds MF4 on bare α-Al₂O₃(0001), changing the central atom M", "Core levels of the products of the adsorption of SF4 on bare oxides, changing the oxide", "Core levels of the products of the adsorption of SF4 on α-Al₂O₃(0001), changing how the surface is ended"], "slab": "The slab was cut from the bulk crystal, with 4 Al–O₃–Al layers, of which the lowest is held. Its back is bare and relaxed. Here its cell has 56 Al, 84 O, S and 4 F in all, on 1.37 nm², which makes 0.73 of the added species per nm².", "definition": "A binding energy is the energy that takes one electron out of that atom's core shell, with the other electrons relaxed and the nuclei held, as in the main line of an X-ray photoelectron spectrum (XPS). It counts from the clean face's vacuum level, with the substrate's own lines held where they are on the clean face, as spectra are aligned in practice. A measured spectrum counts from the sample's Fermi level, and so lies several eV lower, so it's the distances between the lines here, the substrate's included, that compare with one. A shift is this line less the other, so that a positive one is a higher binding energy. Its initial-state part is the change in the depth of the shell's Kohn–Sham level without a hole, and its final-state part is the rest, which is negative where the hole is better screened. Satellites, multiplets and vibrations are left out.", "method": "Plane-wave PAW DFT in VASP 6.6.1, in r²SCAN, HSE06 and PBEsol, all on that one structure, with a cutoff of 450 eV, real-space projectors, Gaussian smearing of 0.05 eV, the Γ point, and the Coulomb kernel cut off across the vacuum. The PAW files are Al_GW, O, S_GW and F. Each energy is the difference of two self-consistent total energies, with and without the hole (ΔSCF). The hole is spherical and has no spin, and the rest of the core is frozen. The runs have no spin. The electron leaves the slab. Our own classical correction turns the thin slab, with a hole in every cell, into a thick solid with one hole. It treats the hole as a charge in a layered dielectric (after Komsa and Pasquarello, Phys. Rev. Lett. 110, 095505, 2013), whose permittivity is the slab's own answer to a field in r²SCAN. With a hole the bands' fillings are held, with few or no empty bands, so VASP's warnings of too few bands and of their order are expected. The energy is minimised until a step gains under 3 meV, or for at most 16 steps (twice, if those still gain over 30), in PBEsol from the ground state's orbitals, and then in each other functional from the last one's. That aims at the state which grows out of the ground state, though where the hole pulls an empty level down, electrons can drift into it. Charges are Bader's, from critic2, and count the hole's own. They're only a rough guide to a shift, since a hole makes its atom's basin swell, and the border between two atoms of one element moves easily. So a species' gain of Bader electrons overstates what the hole draws from the slab, most of all where its atom is bonded to the surface. A bond here is a distance within about 0.4 Å of the sum of two covalent radii.", "scale": "The calculation gives only differences, so each functional is made to match one measured line of each element, which no shift depends on: S 2p3/2 at 170.2 eV in H2S gas (as given by Jolly, 1980); F 1s at 694.31 eV in HF gas (as given by Beach, 1985); O 1s at 539.9 eV in H2O gas (as given by Ozaki et al., 2016); Al 2p3/2 at 72.7 eV from the Fermi level in aluminium (as given by Preobrajenski et al., 2021), with HSE06 made to match r²SCAN on AlCl3 gas instead. ", "known_errors": "Our lab check was on OH, water and small molecules on oxides, half of them on TiO₂. r²SCAN missed 14 measured shifts between two lines of one element in one sample by 0.30 eV on average, or 11% of their mean size (HSE06 by 0.31 eV and PBEsol by 0.29 eV), and by 1.1 at most, and had the right sign in 14 of the 14 of 0.2 eV or more. It missed 4 distances between lines of unlike elements by 0.34 eV on average, or 0.16% (HSE06 by 0.26 eV and PBEsol by 0.53 eV), and by 0.5 at most. That met our own marks. It had no case like this one, with such a species on this sort of substrate, so these values' errors may be larger. The scale of Al is set in a metallic crystal, and carries over to other materials less well. On such scales r²SCAN's binding energies of gases were off from measurements by -0.1 to +0.1 eV for Sn, -1.2 to -0.3 eV for Ti, -1.1 to -0.3 eV for Cr, +0.3 to +0.4 eV for Fe and +0.2 to +0.9 eV for Co (at most 0.3%), and no other element was tested. A distance between such a line and another element's has that error too, and shifts between like compounds should be surer. On the molecules by which we chose the PAW files, r²SCAN's shifts differed on average from those of all-electron PySCF, whose whole core relaxes, by 0.29 eV for S (6%; 6 molecules; 0.05 eV in the final-state part alone), 0.03 eV for F (3%; 8 molecules; 0.01 eV in the final-state part alone), 0.03 eV for O (2%; 8 molecules; 0.05 eV in the final-state part alone) and 0.15 eV for Al (6%; 6 molecules; 0.09 eV in the final-state part alone). In tests on a few insulators and semiconductors, a line moved by 0.03 eV on average and 0.16 at most with the holes twice as far apart, at the same coverage (21 holes, in PBEsol); by 0.03 eV on average and 0.10 at most with a thicker slab (9 holes, in PBEsol); by 0.01 eV on average and 0.08 at most with a finer k-mesh (15 holes, in PBEsol); by 0.03 eV on average and 0.13 at most with a cutoff of 600 eV and exact projectors (9 holes, in r²SCAN). Between our thin slabs of one compound, the distance of the substrate's own lines from each other varies by up to about 0.4 eV (0.7 in SrTiO₃). No shift of a surface species from a free molecule was checked against measurements, and such a one also has the error of the face's vacuum level. The lines are for this coverage, and include the field of the species in the other cells. In three PBEsol tests outside metals, a quarter of the coverage moved a line by 0.14 to 0.37 eV, or 14 to 27% of the species' change to the vacuum level. A line also depends on its structure: bonds 0.02 Å shorter moved one molecule's Hf 4f by 0.22 eV.", "substrate": {"about": "Its own lines are of a hole on one atom near the clean slab's middle, which is only 3 Å under its outermost atoms, moved by their initial-state shifts to the mean of that element's atoms there.", "binding_energy_eV": {"Al 2p3/2": {"r²SCAN": 78.69, "HSE06": 78.57, "PBEsol": 78.47}, "O 1s": {"r²SCAN": 535.34, "HSE06": 535.24, "PBEsol": 535.46}}, "electronic_permittivity_in_the_slab's_middle_in_r²SCAN": 3.2, "change_of_the_vacuum_level_from_the_clean_face's_in_r²SCAN_eV": 0.52}, "lines": [{"line": "S 2p3/2", "atom": "S1", "which_is": "S in F3S, bonded to 3 F, and to O of the surface", "atoms_like_it_with_itself": 1, "bond_lengths_ang": {"F": [1.54, 1.56, 1.6], "surface O": [2.1]}, "height_over_the_clean_face's_outermost_heavy_atom_ang": 1.9, "rerun": "So r²SCAN and HSE06 were run again from r²SCAN's own ground state, which stops sooner, with less of that transfer, and those are the values here. Where a transfer is real, the first value may be the better one. PBEsol's correction for the images takes the new dipole too. At first r²SCAN gave 174.82 eV.", "doubt": "Its energy was slow to settle, probably as electrons drifted into a level that the hole pulls down. So every functional's value may include some or all of that transfer, and a measured line may be split, or lie higher. The functionals differ by over 1 eV, which is far more than usual.", "binding_energy_eV": {"r²SCAN": 174.97, "HSE06": 175.54, "PBEsol": 174.54}, "shifts": [{"from": "free SF4's S bonded to 4 F", "eV": {"r²SCAN": -2.44, "HSE06": -2.22, "PBEsol": -2.51}, "initial-state_part_in_r²SCAN_eV": -0.43, "final-state_part_in_r²SCAN_eV": -2.01}], "in_r²SCAN": {"bader_charge_without_and_with_the_hole_e": [2.59, 2.11], "species'_gain_of_bader_electrons_with_the_hole": 0.53, "correction_for_the_hole's_images_already_included_eV": 2.33}}, {"line": "F 1s", "atom": "F2", "which_is": "F, bonded to Al of the surface", "atoms_like_it_with_itself": 1, "bond_lengths_ang": {"surface Al": [1.7]}, "height_over_the_clean_face's_outermost_heavy_atom_ang": 2.1, "binding_energy_eV": {"r²SCAN": 689.49, "HSE06": 689.4, "PBEsol": 689.53}, "shifts": [{"from": "free SF4's F bonded to S (the mean of 4 such atoms, at 693.94 eV in r²SCAN, which lie from 692.80 to 695.08)", "eV": {"r²SCAN": -4.45, "HSE06": -4.52, "PBEsol": -4.35}, "initial-state_part_in_r²SCAN_eV": -3.51, "final-state_part_in_r²SCAN_eV": -0.94}], "in_r²SCAN": {"bader_charge_without_and_with_the_hole_e": [-0.83, -0.01], "species'_gain_of_bader_electrons_with_the_hole": 0.18, "correction_for_the_hole's_images_already_included_eV": 2.42}}, {"line": "F 1s", "atom": "F3", "which_is": "F in F3S, bonded to S", "atoms_like_it_with_itself": 1, "bond_lengths_ang": {"S": [1.6]}, "height_over_the_clean_face's_outermost_heavy_atom_ang": 3.5, "binding_energy_eV": {"r²SCAN": 692.05, "HSE06": 692.07, "PBEsol": 691.97}, "shifts": [{"from": "free SF4's F bonded to S (the mean of 4 such atoms, at 693.94 eV in r²SCAN, which lie from 692.80 to 695.08)", "eV": {"HSE06": -1.85, "PBEsol": -1.92}, "initial-state_part_in_r²SCAN_eV": -0.36, "final-state_part_in_r²SCAN_eV": -1.52}], "in_r²SCAN": {"bader_charge_without_and_with_the_hole_e": [-0.65, 0.06], "species'_gain_of_bader_electrons_with_the_hole": 0.31, "correction_for_the_hole's_images_already_included_eV": 2.52}}, {"line": "F 1s", "atom": "F4", "which_is": "F in F3S, bonded to S", "atoms_like_it_with_itself": 2, "bond_lengths_ang": {"S": [1.56]}, "height_over_the_clean_face's_outermost_heavy_atom_ang": 2.0, "doubt": "Its energy was slow to settle, probably as electrons drifted into a level that the hole pulls down. So every functional's value may include some or all of that transfer, and a measured line may be split, or lie higher. ", "binding_energy_eV": {"r²SCAN": 693.04, "HSE06": 693.13, "PBEsol": 692.89}, "shifts": [{"from": "free SF4's F bonded to S (the mean of 4 such atoms, at 693.94 eV in r²SCAN, which lie from 692.80 to 695.08)", "eV": {"HSE06": -0.79, "PBEsol": -1.0}, "initial-state_part_in_r²SCAN_eV": 0.54, "final-state_part_in_r²SCAN_eV": -1.43}], "in_r²SCAN": {"bader_charge_without_and_with_the_hole_e": [-0.67, 0.03], "species'_gain_of_bader_electrons_with_the_hole": 0.27, "range_of_the_like_atoms'_initial-state_shifts_from_this_one_eV": [0.0, 0.1], "correction_for_the_hole's_images_already_included_eV": 2.4}}, {"line": "O 1s", "atom": "O5", "which_is": "surface O bonded to 3 Al, and to S of the species", "atoms_like_it_with_itself": 1, "bond_lengths_ang": {"Al": [1.79, 1.86, 1.98], "species S": [2.1]}, "height_over_the_clean_face's_outermost_heavy_atom_ang": -0.1, "binding_energy_eV": {"r²SCAN": 535.83, "HSE06": 535.76, "PBEsol": 535.96}, "shifts": [{"from": "the substrate's own line", "eV": {"r²SCAN": 0.49, "HSE06": 0.52, "PBEsol": 0.5}, "initial-state_part_in_r²SCAN_eV": 0.66, "final-state_part_in_r²SCAN_eV": -0.17}], "in_r²SCAN": {"bader_charge_without_and_with_the_hole_e": [-1.49, -0.9], "correction_for_the_hole's_images_already_included_eV": 2.22}}, {"line": "Al 2p3/2", "atom": "Al6", "which_is": "surface Al bonded to 3 O, and to F of the species", "atoms_like_it_with_itself": 1, "bond_lengths_ang": {"O": [1.73, 1.75, 1.76], "species F": [1.7]}, "height_over_the_clean_face's_outermost_heavy_atom_ang": 0.4, "binding_energy_eV": {"r²SCAN": 78.03, "HSE06": 77.97, "PBEsol": 77.95}, "shifts": [{"from": "the substrate's own line", "eV": {"r²SCAN": -0.67, "HSE06": -0.6, "PBEsol": -0.53}, "initial-state_part_in_r²SCAN_eV": -1.24, "final-state_part_in_r²SCAN_eV": 0.57}], "in_r²SCAN": {"bader_charge_without_and_with_the_hole_e": [2.49, 3.01], "correction_for_the_hole's_images_already_included_eV": 2.22}}, {"line": "O 1s", "atom": "O7", "which_is": "surface O bonded to 5 Al", "atoms_like_it_with_itself": 2, "bond_lengths_ang": {"Al": [1.87, 1.96, 2.02, 2.05, 2.17]}, "height_over_the_clean_face's_outermost_heavy_atom_ang": -2.2, "binding_energy_eV": {"r²SCAN": 535.65, "HSE06": 535.54, "PBEsol": 535.77}, "shifts": [{"from": "the substrate's own line", "eV": {"r²SCAN": 0.31, "HSE06": 0.31, "PBEsol": 0.3}, "initial-state_part_in_r²SCAN_eV": 0.35, "final-state_part_in_r²SCAN_eV": -0.04}], "in_r²SCAN": {"bader_charge_without_and_with_the_hole_e": [-1.7, -0.99], "range_of_the_like_atoms'_initial-state_shifts_from_this_one_eV": [0.0, 0.14], "correction_for_the_hole's_images_already_included_eV": 2.04}}, {"line": "Al 2p3/2", "atom": "Al8", "which_is": "surface Al bonded to 6 O", "atoms_like_it_with_itself": 1, "bond_lengths_ang": {"O": [1.72, 1.73, 1.79, 2.14, 2.17, 2.21]}, "height_over_the_clean_face's_outermost_heavy_atom_ang": -0.7, "binding_energy_eV": {"r²SCAN": 78.52, "HSE06": 78.44, "PBEsol": 78.34}, "shifts": [{"from": "the substrate's own line", "eV": {"r²SCAN": -0.17, "HSE06": -0.14, "PBEsol": -0.14}, "initial-state_part_in_r²SCAN_eV": -0.3, "final-state_part_in_r²SCAN_eV": 0.13}], "in_r²SCAN": {"bader_charge_without_and_with_the_hole_e": [2.48, 2.91], "correction_for_the_hole's_images_already_included_eV": 2.13}}], "agreement_of_the_functionals": {"shifts_whose_sign_they_agree_on": 8, "shifts_whose_sign_they_disagree_on": 0, "their_mean_span": "0.12 eV, or 8% of the shifts' mean size"}, "clean_face's_top_atoms'_binding_energies_in_r²SCAN_eV": ["Al bonded to 3 O, 0.0 Å deep: 79.04", "O bonded to 3 Al, 0.1 Å deep: 535.48", "Al bonded to 6 O, 1.0 Å deep: 78.19", "Al bonded to 6 O, 1.3 Å deep: 78.65"], "structure": {"about": "In Å, with z along the outward normal. The atoms with lines are numbered, and the rest of the species and the slab's nearest atoms follow.", "cell_ang": [[12.576, 0.0, 0.0], [-6.288, 10.891, 0.0], [0.0, 0.0, 21.0]], "atoms": ["S1 0.00 0.00 0.00", "F2 -1.53 -1.96 0.20", "F3 -0.38 0.13 1.55", "F4 1.02 1.17 0.13", "O5 0.62 -0.13 -2.00", "Al6 -1.72 -2.21 -1.47", "O7 3.12 1.87 -4.14", "Al8 1.94 0.93 -2.59", "F 1.00 -1.14 0.27", "O 3.47 0.33 -2.07", "O 1.63 2.56 -2.11", "O -2.98 -3.24 -2.07", "O -0.19 -2.77 -2.09", "O -1.95 -0.59 -2.12", "Al 0.96 -1.72 -2.90", "Al 1.89 0.92 -5.19", "Al 2.79 3.55 -3.17", "Al -0.85 0.36 -3.22", "Al 4.62 1.43 -2.87", "Al 4.61 1.42 -5.48", "O 2.09 -0.59 -4.08", "O 0.44 1.48 -4.12", "O -1.02 1.86 -2.03", "O 4.88 -0.02 -4.20", "O 4.20 2.97 -2.06", "O 5.69 2.40 -4.19", "O -0.38 -1.18 -4.23", "O 3.29 0.44 -6.39", "O 2.50 -2.10 -2.05", "O 1.59 2.37 -6.39", "Al 0.10 3.00 -2.88", "Al 3.72 -1.16 -3.14", "O 4.36 3.04 -6.38"]}, "run_times": ["the ground state of a slab in VASP, in PBEsol and then r²SCAN and then HSE06, with its answer to a field (145 atoms): 1,883 s on 16 vCPUs (Intel Xeon).", "a core hole of a slab in VASP, in PBEsol and then r²SCAN and then HSE06, 8 runs (145 atoms): 1,301 to 2,418 s each on 16 vCPUs (AMD EPYC).", "a core hole of a slab in VASP, in r²SCAN and then HSE06 (145 atoms): 2,248 s on 16 vCPUs (AMD EPYC)."]}